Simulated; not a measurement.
{"material": "amorphous Al₀.₅Si₀.₅O₁.₂₇N₀.₃₂ on GaN", "family": "amorphous insulators on GaN and silicon carbide", "design": {"channel": "GaN", "host": "Al", "guest": "Si", "share": 0.5, "nitrogen": 0.2}, "what": "one periodic stack of amorphous Al₀.₅Si₀.₅O₁.₂₇N₀.₃₂ and GaN(0001), with two interfaces", "formula": "Al25Ga120H18N137O71Si25", "method": "Quenched from the melt with the learned potential PET-MAD, and partly relaxed in r²SCAN with the channel's inner planes held. The barriers use this stack's line-up, HSE06 edges for the channel, and dielectric-dependent PBE0 edges for the vibrating glass. The channel is two mirrored halves, whose backs are capped with hydrogen and face each other across a gap.", "check_against_measurements": {"summary": "Barriers for holes were compared with 18 photoemission values from three groups, mostly of simple oxides on GaN. A change of insulator within one group's values was 0.63 eV off, against 1.03 eV for predicting no change, but among the metal oxides alone it was hardly better than predicting no change. Barriers for electrons failed the same check (1.6 eV off, no better than no change), and oxynitrides, the interface's own dipole and the other properties are unchecked.", "properties": {"barrier for holes": {"bar": "missed, with an error in a change of 0.63 eV, where 0.5 was allowed and predicting no change gives 1.03", "least_change_taken_as_resolved": "0.65 eV"}}, "failed": {"barrier for electrons": "an error in a change of 1.63 eV, against a bar of 0.50 and 1.60 for predicting no change"}}, "known_limit": "Against 12 measured cases on GaN and SiC, ten of this method's conduction edges were within about 0.8 eV, as often high as low. MgO's was about 3 eV too low, and that of an oxide of Al and Ti 1.5 eV too high. So a change in the barrier for electrons between insulators was no better than predicting none.", "caveats": ["By our own rule, a cell is partly crystallised if its cations' strongest Bragg peak is over half a perfect crystal's. Glassy ones have 0.15 to 0.4 of it, and some lie between.", "The hybrid's gaps of these glasses can miss those of real films by about 2 eV either way. Silica's is 9.9 eV against a measured 8.9 (Afanas'ev and Stesmans, 2000), and MgO's barriers on GaN are 2.3 eV for holes and 0.1 for electrons, against a measured 1.2 and 2.8 (Supardan and colleagues, 2019)."], "against_photoemission": "This very pair wasn't compared. In the check's Al₂O₃ on GaN, the insulator's conduction edge over the channel's valence edge is 0.13 eV above the median of 3 series of measurements (whose values span 0.8 eV), and the barrier for holes is within 0.1 eV of the median of 2 series of measurements (whose values span 0.8 eV). In the check's Al₀.₆₄Ti₀.₃₆O₁.₆₈ on GaN, the insulator's conduction edge over the channel's valence edge is 1.55 eV above one group's measured value, and the barrier for holes is 0.66 eV above one group's measured value. In the check's SiO₂ on GaN, the barrier for holes is within 0.1 eV of the median of 2 series of measurements (whose values span 1.2 eV). Nitrogen moves the valence edge, and this design may miss by another amount.", "quench_ps": 13.8, "partly_crystallised": false, "strongest_bragg_peak_of_the_cations": 0.283, "barriers_ev": {"electrons": 3.656, "holes": 0.085}, "r2scan_gap_at_one_k_point_ev": 0.104, "largest_force_left_ev_angstrom": 0.106, "structure_from_learned_potential": {"lattice_angstrom": [[9.567, 5.524, 0.0], [-9.567, 5.524, 0.0], [0.0, 0.0, 47.173]], "sites_fractional": [["Ga", 0.0077, 0.5042, 0.5945], ["Ga", 0.1734, 0.8367, 0.5892], ["Ga", 0.0098, 0.0098, 0.5944], ["Ga", 0.1742, 0.3426, 0.5944], ["Ga", 0.3443, 0.6783, 0.593], ["Ga", 0.3376, 0.177, 0.5964], ["Ga", 0.5105, 0.5078, 0.5943], ["Ga", 0.6807, 0.8475, 0.5949], ["Ga", 0.5124, 0.0095, 0.5937], ["Ga", 0.6802, 0.3408, 0.5969], ["Ga", 0.8356, 0.6686, 0.5967], ["Ga", 0.8459, 0.1736, 0.5944], ["N", 0.1762, 0.6732, 0.5796], ["N", 0.3406, 0.0074, 0.5823], ["N", 0.1725, 0.1756, 0.5803], ["N", 0.3448, 0.5105, 0.581], ["N", 0.5109, 0.8423, 0.581], ["N", 0.5116, 0.3401, 0.5822], ["N", 0.6751, 0.6758, 0.5822], ["N", 0.8434, 0.0071, 0.5793], ["N", 0.6769, 0.1748, 0.5815], ["N", 0.84, 0.5075, 0.5816], ["N", 0.0042, 0.8353, 0.5828], ["N", 0.0087, 0.3399, 0.5802], ["Ga", 0.1672, 0.6658, 0.5385], ["Ga", 0.3355, 0.0027, 0.5395], ["Ga", 0.1671, 0.168, 0.5396], ["Ga", 0.3346, 0.5007, 0.5396], ["Ga", 0.5019, 0.8344, 0.5395], ["Ga", 0.502, 0.3341, 0.5404], ["Ga", 0.6678, 0.668, 0.5401], ["Ga", 0.8344, 0.0011, 0.5392], ["Ga", 0.669, 0.1688, 0.5399], ["Ga", 0.8336, 0.5005, 0.5402], ["Ga", 0.9986, 0.8332, 0.5396], ["Ga", 0.001, 0.3335, 0.5395], ["N", 0.0, 0.5, 0.5262], ["N", 0.1667, 0.8333, 0.5262], ["N", 0.0, 0.0, 0.5262], ["N", 0.1667, 0.3333, 0.5262], ["N", 0.3333, 0.6667, 0.5262], ["N", 0.3333, 0.1667, 0.5262], ["N", 0.5, 0.5, 0.5262], ["N", 0.6667, 0.8333, 0.5262], ["N", 0.5, 0.0, 0.5262], ["N", 0.6667, 0.3333, 0.5262], ["N", 0.8333, 0.6667, 0.5262], ["N", 0.8333, 0.1667, 0.5262], ["Ga", 0.0, 0.5, 0.4847], ["Ga", 0.1667, 0.8333, 0.4847], ["Ga", 0.0, 0.0, 0.4847], ["Ga", 0.1667, 0.3333, 0.4847], ["Ga", 0.3333, 0.6667, 0.4847], ["Ga", 0.3333, 0.1667, 0.4847], ["Ga", 0.5, 0.5, 0.4847], ["Ga", 0.6667, 0.8333, 0.4847], ["Ga", 0.5, 0.0, 0.4847], ["Ga", 0.6667, 0.3333, 0.4847], ["Ga", 0.8333, 0.6667, 0.4847], ["Ga", 0.8333, 0.1667, 0.4847], ["N", 0.1667, 0.6667, 0.4711], ["N", 0.3333, 1.0, 0.4711], ["N", 0.1667, 0.1667, 0.4711], ["N", 0.3333, 0.5, 0.4711], ["N", 0.5, 0.8333, 0.4711], ["N", 0.5, 0.3333, 0.4711], ["N", 0.6667, 0.6667, 0.4711], ["N", 0.8333, 1.0, 0.4711], ["N", 0.6667, 0.1667, 0.4711], ["N", 0.8333, 0.5, 0.4711], ["N", 0.0, 0.8333, 0.4711], ["N", 1.0, 0.3333, 0.4711], ["Ga", 0.1667, 0.6667, 0.4296], ["Ga", 0.3333, 1.0, 0.4296], ["Ga", 0.1667, 0.1667, 0.4296], ["Ga", 0.3333, 0.5, 0.4296], ["Ga", 0.5, 0.8333, 0.4296], ["Ga", 0.5, 0.3333, 0.4296], ["Ga", 0.6667, 0.6667, 0.4296], ["Ga", 0.8333, 1.0, 0.4296], ["Ga", 0.6667, 0.1667, 0.4296], ["Ga", 0.8333, 0.5, 0.4296], ["Ga", 0.0, 0.8333, 0.4296], ["Ga", 1.0, 0.3333, 0.4296], ["N", 0.0, 0.5, 0.416], ["N", 0.1667, 0.8333, 0.416], ["N", 0.0, 0.0, 0.416], ["N", 0.1667, 0.3333, 0.416], ["N", 0.3333, 0.6667, 0.416], ["N", 0.3333, 0.1667, 0.416], ["N", 0.5, 0.5, 0.416], ["N", 0.6667, 0.8333, 0.416], ["N", 0.5, 0.0, 0.416], ["N", 0.6667, 0.3333, 0.416], ["N", 0.8333, 0.6667, 0.416], ["N", 0.8333, 0.1667, 0.416], ["Ga", 0.0, 0.5, 0.3746], ["Ga", 0.1667, 0.8333, 0.3746], ["Ga", 0.0, 0.0, 0.3746], ["Ga", 0.1667, 0.3333, 0.3746], ["Ga", 0.3333, 0.6667, 0.3746], ["Ga", 0.3333, 0.1667, 0.3746], ["Ga", 0.5, 0.5, 0.3746], ["Ga", 0.6667, 0.8333, 0.3746], ["Ga", 0.5, 0.0, 0.3746], ["Ga", 0.6667, 0.3333, 0.3746], ["Ga", 0.8333, 0.6667, 0.3746], ["Ga", 0.8333, 0.1667, 0.3746], ["N", 0.1667, 0.6667, 0.361], ["N", 0.3333, 1.0, 0.361], ["N", 0.1667, 0.1667, 0.361], ["N", 0.3333, 0.5, 0.361], ["N", 0.5, 0.8333, 0.361], ["N", 0.5, 0.3333, 0.361], ["N", 0.6667, 0.6667, 0.361], ["N", 0.8333, 1.0, 0.361], ["N", 0.6667, 0.1667, 0.361], ["N", 0.8333, 0.5, 0.361], ["N", 0.0, 0.8333, 0.361], ["N", 1.0, 0.3333, 0.361], ["H", 0.3333, 1.0, 0.3394], ["H", 0.1667, 0.1667, 0.3394], ["H", 0.3333, 0.5, 0.3394], ["H", 0.5, 0.8333, 0.3394], ["H", 0.6667, 0.6667, 0.3394], ["H", 0.6667, 0.1667, 0.3394], ["H", 0.8333, 0.5, 0.3394], ["H", 0.0, 0.8333, 0.3394], ["H", 1.0, 0.3333, 0.3394], ["Ga", 0.9936, 0.4943, 0.0072], ["Ga", 0.166, 0.8342, 0.9988], ["Ga", 0.999, 0.998, 0.9993], ["Ga", 0.1631, 0.3448, 0.0007], ["Ga", 0.3188, 0.64, 0.9999], ["Ga", 0.3311, 0.1655, 0.0062], ["Ga", 0.4994, 0.4997, 0.9997], ["Ga", 0.6634, 0.8324, 0.9998], ["Ga", 0.4968, 0.9888, 0.9977], ["Ga", 0.6638, 0.319, 0.9978], ["Ga", 0.8276, 0.6671, 0.9987], ["Ga", 0.8293, 0.156, 0.0015], ["N", 0.1626, 0.6644, 0.0123], ["N", 0.3303, 0.9975, 0.0138], ["N", 0.1646, 0.1717, 0.0122], ["N", 0.3364, 0.4925, 0.0169], ["N", 0.4832, 0.8176, 0.0126], ["N", 0.503, 0.3316, 0.012], ["N", 0.6623, 0.6653, 0.0137], ["N", 0.8365, 0.9952, 0.0148], ["N", 0.6616, 0.1547, 0.0136], ["N", 0.8251, 0.4948, 0.0118], ["N", 0.9998, 0.8307, 0.0125], ["N", 0.9951, 0.3306, 0.0163], ["Ga", 0.1686, 0.6684, 0.0554], ["Ga", 0.3337, 0.9983, 0.0555], ["Ga", 0.1647, 0.1674, 0.0552], ["Ga", 0.3344, 0.4998, 0.0565], ["Ga", 0.4979, 0.8313, 0.0542], ["Ga", 0.5019, 0.3351, 0.0551], ["Ga", 0.6657, 0.6672, 0.0548], ["Ga", 0.8337, 0.999, 0.0554], ["Ga", 0.6658, 0.1646, 0.0547], ["Ga", 0.8304, 0.4996, 0.0551], ["Ga", 0.0, 0.8331, 0.0544], ["Ga", 0.9996, 0.3316, 0.0569], ["N", 0.0, 0.5, 0.0686], ["N", 0.1667, 0.8333, 0.0686], ["N", 0.0, 0.0, 0.0686], ["N", 0.1667, 0.3333, 0.0686], ["N", 0.3333, 0.6667, 0.0686], ["N", 0.3333, 0.1667, 0.0686], ["N", 0.5, 0.5, 0.0686], ["N", 0.6667, 0.8333, 0.0686], ["N", 0.5, 0.0, 0.0686], ["N", 0.6667, 0.3333, 0.0686], ["N", 0.8333, 0.6667, 0.0686], ["N", 0.8333, 0.1667, 0.0686], ["Ga", 0.0, 0.5, 0.1101], ["Ga", 0.1667, 0.8333, 0.1101], ["Ga", 0.0, 0.0, 0.1101], ["Ga", 0.1667, 0.3333, 0.1101], ["Ga", 0.3333, 0.6667, 0.1101], ["Ga", 0.3333, 0.1667, 0.1101], ["Ga", 0.5, 0.5, 0.1101], ["Ga", 0.6667, 0.8333, 0.1101], ["Ga", 0.5, 0.0, 0.1101], ["Ga", 0.6667, 0.3333, 0.1101], ["Ga", 0.8333, 0.6667, 0.1101], ["Ga", 0.8333, 0.1667, 0.1101], ["N", 0.1667, 0.6667, 0.1237], ["N", 0.3333, 1.0, 0.1237], ["N", 0.1667, 0.1667, 0.1237], ["N", 0.3333, 0.5, 0.1237], ["N", 0.5, 0.8333, 0.1237], ["N", 0.5, 0.3333, 0.1237], ["N", 0.6667, 0.6667, 0.1237], ["N", 0.8333, 1.0, 0.1237], ["N", 0.6667, 0.1667, 0.1237], ["N", 0.8333, 0.5, 0.1237], ["N", 0.0, 0.8333, 0.1237], ["N", 1.0, 0.3333, 0.1237], ["Ga", 0.1667, 0.6667, 0.1652], ["Ga", 0.3333, 1.0, 0.1652], ["Ga", 0.1667, 0.1667, 0.1652], ["Ga", 0.3333, 0.5, 0.1652], ["Ga", 0.5, 0.8333, 0.1652], ["Ga", 0.5, 0.3333, 0.1652], ["Ga", 0.6667, 0.6667, 0.1652], ["Ga", 0.8333, 1.0, 0.1652], ["Ga", 0.6667, 0.1667, 0.1652], ["Ga", 0.8333, 0.5, 0.1652], ["Ga", 0.0, 0.8333, 0.1652], ["Ga", 1.0, 0.3333, 0.1652], ["N", 0.0, 0.5, 0.1787], ["N", 0.1667, 0.8333, 0.1787], ["N", 0.0, 0.0, 0.1787], ["N", 0.1667, 0.3333, 0.1787], ["N", 0.3333, 0.6667, 0.1787], ["N", 0.3333, 0.1667, 0.1787], ["N", 0.5, 0.5, 0.1787], ["N", 0.6667, 0.8333, 0.1787], ["N", 0.5, 0.0, 0.1787], ["N", 0.6667, 0.3333, 0.1787], ["N", 0.8333, 0.6667, 0.1787], ["N", 0.8333, 0.1667, 0.1787], ["Ga", 0.0, 0.5, 0.2202], ["Ga", 0.1667, 0.8333, 0.2202], ["Ga", 0.0, 0.0, 0.2202], ["Ga", 0.1667, 0.3333, 0.2202], ["Ga", 0.3333, 0.6667, 0.2202], ["Ga", 0.3333, 0.1667, 0.2202], ["Ga", 0.5, 0.5, 0.2202], ["Ga", 0.6667, 0.8333, 0.2202], ["Ga", 0.5, 0.0, 0.2202], ["Ga", 0.6667, 0.3333, 0.2202], ["Ga", 0.8333, 0.6667, 0.2202], ["Ga", 0.8333, 0.1667, 0.2202], ["N", 0.1667, 0.6667, 0.2338], ["N", 0.3333, 1.0, 0.2338], ["N", 0.1667, 0.1667, 0.2338], ["N", 0.3333, 0.5, 0.2338], ["N", 0.5, 0.8333, 0.2338], ["N", 0.5, 0.3333, 0.2338], ["N", 0.6667, 0.6667, 0.2338], ["N", 0.8333, 1.0, 0.2338], ["N", 0.6667, 0.1667, 0.2338], ["N", 0.8333, 0.5, 0.2338], ["N", 0.0, 0.8333, 0.2338], ["N", 1.0, 0.3333, 0.2338], ["H", 0.3333, 1.0, 0.2554], ["H", 0.1667, 0.1667, 0.2554], ["H", 0.3333, 0.5, 0.2554], ["H", 0.5, 0.8333, 0.2554], ["H", 0.6667, 0.6667, 0.2554], ["H", 0.6667, 0.1667, 0.2554], ["H", 0.8333, 0.5, 0.2554], ["H", 0.0, 0.8333, 0.2554], ["H", 1.0, 0.3333, 0.2554], ["O", 0.1043, 0.5287, 0.8296], ["Si", 0.1849, 0.9028, 0.7959], ["O", 0.9609, 0.7609, 0.9185], ["O", 0.2304, 0.5246, 0.6816], ["Si", 0.3166, 0.4861, 0.7033], ["O", 0.7973, 0.6818, 0.9624], ["O", 0.4829, 0.4365, 0.8792], ["N", 0.7139, 0.1098, 0.9214], ["Al", 0.4388, 0.9392, 0.832], ["O", 0.2723, 0.9172, 0.8241], ["O", 0.9981, 0.4483, 0.7681], ["Si", 0.5141, 0.5925, 0.8677], ["O", 0.9119, 0.6208, 0.7301], ["O", 0.2306, 0.2654, 0.9464], ["O", 0.8436, 0.9653, 0.7647], ["Si", 0.3151, 0.4383, 0.9471], ["O", 0.5651, 0.0344, 0.8077], ["Si", 0.2244, 0.03, 0.7209], ["N", 0.0263, 0.5194, 0.6327], ["O", 0.6717, 0.8969, 0.7179], ["N", 0.1761, 0.841, 0.7202], ["O", 0.6155, 0.4924, 0.8179], ["O", 0.711, 0.8831, 0.6329], ["N", 0.2832, 0.4897, 0.9138], ["Si", 0.5685, 0.7668, 0.6948], ["Al", 0.2843, 0.3858, 0.879], ["O", 0.4665, 0.8259, 0.9241], ["Si", 0.413, 0.862, 0.651], ["N", 0.1187, 0.7214, 0.78], ["Al", 0.133, 0.5029, 0.9343], ["O", 0.2787, 0.5392, 0.7848], ["Al", 0.0082, 0.9873, 0.6964], ["O", 0.1911, 0.0487, 0.6859], ["O", 0.0408, 0.0067, 0.9608], ["O", 0.9181, 0.0399, 0.8331], ["O", 0.1933, 0.8504, 0.9589], ["O", 0.7999, 0.5442, 0.8562], ["Si", 0.9739, 0.1764, 0.8531], ["O", 0.3939, 0.7593, 0.8204], ["O", 0.6475, 0.7087, 0.6742], ["O", 0.7056, 0.3187, 0.8796], ["O", 0.2198, 0.4021, 0.6327], ["O", 0.5734, 0.4109, 0.7324], ["O", 0.3697, 0.384, 0.6854], ["O", 0.4905, 0.8363, 0.6773], ["O", 0.289, 0.9229, 0.9111], ["O", 0.069, 0.2373, 0.7748], ["N", 0.7799, 0.5382, 0.7759], ["O", 0.9628, 0.3858, 0.926], ["Al", 0.3416, 0.3572, 0.6477], ["Al", 0.2718, 0.6261, 0.8435], ["N", 0.5568, 0.2564, 0.7797], ["O", 0.9171, 0.2018, 0.7249], ["Al", 0.7297, 0.5689, 0.7412], ["O", 0.3321, 0.1234, 0.8729], ["O", 0.7071, 0.1429, 0.6826], ["Al", 0.026, 0.0541, 0.7671], ["N", 0.2107, 0.4816, 0.9686], ["Si", 0.8854, 0.2201, 0.9335], ["Si", 0.9756, 0.9266, 0.8268], ["Si", 0.0114, 0.7239, 0.7037], ["O", 0.9841, 0.6056, 0.6808], ["O", 0.2362, 0.6854, 0.9314], ["Al", 0.6284, 0.1801, 0.6566], ["Si", 0.0895, 0.1232, 0.9361], ["Si", 0.5882, 0.1425, 0.9403], ["Al", 0.1282, 0.5548, 0.793], ["O", 0.4569, 0.6321, 0.7123], ["O", 0.8682, 0.1585, 0.6324], ["O", 0.4877, 0.1879, 0.6732], ["O", 0.6615, 0.6811, 0.8535], ["Al", 0.8267, 0.3766, 0.849], ["Al", 0.931, 0.2621, 0.7586], ["Si", 0.7436, 0.6232, 0.8341], ["Al", 0.1595, 0.0768, 0.8738], ["O", 0.137, 0.0474, 0.9123], ["O", 0.5038, 0.1655, 0.9145], ["Al", 0.3144, 0.0732, 0.6597], ["O", 0.3655, 0.3273, 0.7715], ["O", 0.9875, 0.9962, 0.6327], ["Si", 0.4102, 0.0557, 0.8888], ["Al", 0.6906, 0.1482, 0.8807], ["N", 0.0809, 0.9764, 0.7979], ["Al", 0.8816, 0.5146, 0.6514], ["O", 0.4658, 0.4957, 0.961], ["O", 0.7549, 0.8251, 0.9219], ["O", 0.0443, 0.9269, 0.8569], ["N", 0.5103, 0.0144, 0.8689], ["N", 0.7438, 0.3279, 0.8156], ["Si", 0.6717, 0.4094, 0.7969], ["Al", 0.1816, 0.5332, 0.6478], ["Si", 0.6557, 0.1831, 0.793], ["O", 0.7239, 0.3387, 0.6361], ["Si", 0.7096, 0.8382, 0.751], ["O", 0.9041, 0.2065, 0.9668], ["O", 0.2874, 0.9705, 0.768], ["O", 0.5108, 0.6936, 0.8913], ["Al", 0.9482, 0.5806, 0.7643], ["O", 0.648, 0.4684, 0.6796], ["N", 0.1329, 0.2274, 0.867], ["N", 0.0829, 0.0347, 0.7326], ["O", 0.7951, 0.6196, 0.6373], ["O", 0.8585, 0.7646, 0.8197], ["O", 0.7628, 0.1776, 0.7714], ["Si", 0.3647, 0.6788, 0.9042], ["Al", 0.6601, 0.905, 0.9313], ["Si", 0.2412, 0.8198, 0.7516], ["O", 0.8853, 0.0273, 0.679], ["O", 0.5325, 0.0103, 0.6339], ["O", 0.2942, 0.9038, 0.6553], ["O", 0.3567, 0.5233, 0.8523], ["N", 0.8654, 0.2317, 0.8615], ["N", 0.4645, 0.001, 0.959], ["Al", 0.4978, 0.3191, 0.6984], ["O", 0.6688, 0.9185, 0.9676], ["Al", 0.1183, 0.8897, 0.9282], ["O", 0.3386, 0.709, 0.6331], ["Si", 0.6541, 0.5826, 0.6579], ["Si", 0.4578, 0.2747, 0.7544], ["Al", 0.2429, 0.3774, 0.7661], ["Si", 0.3388, 0.8614, 0.9394], ["Si", 0.8587, 0.015, 0.6436], ["O", 0.666, 0.2797, 0.9601], ["O", 0.9793, 0.1551, 0.9205], ["O", 0.5867, 0.773, 0.7737], ["Si", 0.8016, 0.7089, 0.9284], ["Al", 0.7925, 0.0869, 0.7033], ["O", 0.9433, 0.811, 0.6913], ["N", 0.3145, 0.1938, 0.6341], ["O", 0.7036, 0.5616, 0.9129], ["O", 0.2783, 0.6882, 0.8777], ["Al", 0.6663, 0.4522, 0.8851], ["O", 0.7263, 0.7183, 0.7361], ["O", 0.3609, 0.781, 0.7542], ["N", 0.3856, 0.1696, 0.7259], ["O", 0.2349, 0.4097, 0.7308], ["Al", 0.4203, 0.7229, 0.7828], ["O", 0.5145, 0.5071, 0.6354]]}, "structure_after_r2scan": {"lattice_angstrom": [[9.567, 5.524, 0.0], [-9.567, 5.524, 0.0], [0.0, 0.0, 47.173]], "sites_fractional": [["Ga", 0.0042, 0.5031, 0.5945], ["Ga", 0.1714, 0.8343, 0.5907], ["Ga", 0.0068, 0.0074, 0.5947], ["Ga", 0.1704, 0.3399, 0.5943], ["Ga", 0.3415, 0.6753, 0.5931], ["Ga", 0.3342, 0.1747, 0.5966], ["Ga", 0.5072, 0.5054, 0.5945], ["Ga", 0.678, 0.8457, 0.595], ["Ga", 0.5093, 0.007, 0.5938], ["Ga", 0.6768, 0.3377, 0.5971], ["Ga", 0.8321, 0.666, 0.5971], ["Ga", 0.8436, 0.1714, 0.5946], ["N", 0.1742, 0.6717, 0.5796], ["N", 0.3381, 0.0053, 0.5823], ["N", 0.1693, 0.1733, 0.5802], ["N", 0.3421, 0.508, 0.5809], ["N", 0.5082, 0.8403, 0.581], ["N", 0.5091, 0.3383, 0.5822], ["N", 0.6723, 0.6737, 0.5823], ["N", 0.8411, 0.0052, 0.5792], ["N", 0.6745, 0.1724, 0.5816], ["N", 0.8359, 0.5049, 0.5815], ["N", 0.002, 0.8329, 0.583], ["N", 0.0056, 0.3382, 0.5802], ["Ga", 0.1671, 0.6661, 0.5388], ["Ga", 0.3348, 0.0021, 0.5399], ["Ga", 0.1665, 0.1677, 0.5397], ["Ga", 0.3344, 0.5005, 0.5397], ["Ga", 0.5016, 0.8343, 0.5397], ["Ga", 0.5018, 0.3339, 0.5407], ["Ga", 0.6676, 0.6679, 0.5404], ["Ga", 0.8343, 0.001, 0.5393], ["Ga", 0.6687, 0.1685, 0.5401], ["Ga", 0.833, 0.5003, 0.5404], ["Ga", 0.9986, 0.8329, 0.5401], ["Ga", 0.0007, 0.3333, 0.5396], ["N", 0.0, 0.5, 0.5262], ["N", 0.1667, 0.8333, 0.5262], ["N", 0.0, 0.0, 0.5262], ["N", 0.1667, 0.3333, 0.5262], ["N", 0.3333, 0.6667, 0.5262], ["N", 0.3333, 0.1667, 0.5262], ["N", 0.5, 0.5, 0.5262], ["N", 0.6667, 0.8333, 0.5262], ["N", 0.5, 0.0, 0.5262], ["N", 0.6667, 0.3333, 0.5262], ["N", 0.8333, 0.6667, 0.5262], ["N", 0.8333, 0.1667, 0.5262], ["Ga", 0.0, 0.5, 0.4847], ["Ga", 0.1667, 0.8333, 0.4847], ["Ga", 0.0, 0.0, 0.4847], ["Ga", 0.1667, 0.3333, 0.4847], ["Ga", 0.3333, 0.6667, 0.4847], ["Ga", 0.3333, 0.1667, 0.4847], ["Ga", 0.5, 0.5, 0.4847], ["Ga", 0.6667, 0.8333, 0.4847], ["Ga", 0.5, 0.0, 0.4847], ["Ga", 0.6667, 0.3333, 0.4847], ["Ga", 0.8333, 0.6667, 0.4847], ["Ga", 0.8333, 0.1667, 0.4847], ["N", 0.1667, 0.6667, 0.4711], ["N", 0.3333, 1.0, 0.4711], ["N", 0.1667, 0.1667, 0.4711], ["N", 0.3333, 0.5, 0.4711], ["N", 0.5, 0.8333, 0.4711], ["N", 0.5, 0.3333, 0.4711], ["N", 0.6667, 0.6667, 0.4711], ["N", 0.8333, 1.0, 0.4711], ["N", 0.6667, 0.1667, 0.4711], ["N", 0.8333, 0.5, 0.4711], ["N", 0.0, 0.8333, 0.4711], ["N", 1.0, 0.3333, 0.4711], ["Ga", 0.1667, 0.6667, 0.4296], ["Ga", 0.3333, 1.0, 0.4296], ["Ga", 0.1667, 0.1667, 0.4296], ["Ga", 0.3333, 0.5, 0.4296], ["Ga", 0.5, 0.8333, 0.4296], ["Ga", 0.5, 0.3333, 0.4296], ["Ga", 0.6667, 0.6667, 0.4296], ["Ga", 0.8333, 1.0, 0.4296], ["Ga", 0.6667, 0.1667, 0.4296], ["Ga", 0.8333, 0.5, 0.4296], ["Ga", 0.0, 0.8333, 0.4296], ["Ga", 1.0, 0.3333, 0.4296], ["N", 0.0, 0.5, 0.416], ["N", 0.1667, 0.8333, 0.416], ["N", 0.0, 0.0, 0.416], ["N", 0.1667, 0.3333, 0.416], ["N", 0.3333, 0.6667, 0.416], ["N", 0.3333, 0.1667, 0.416], ["N", 0.5, 0.5, 0.416], ["N", 0.6667, 0.8333, 0.416], ["N", 0.5, 0.0, 0.416], ["N", 0.6667, 0.3333, 0.416], ["N", 0.8333, 0.6667, 0.416], ["N", 0.8333, 0.1667, 0.416], ["Ga", 0.0, 0.5, 0.3746], ["Ga", 0.1667, 0.8333, 0.3746], ["Ga", 0.0, 0.0, 0.3746], ["Ga", 0.1667, 0.3333, 0.3746], ["Ga", 0.3333, 0.6667, 0.3746], ["Ga", 0.3333, 0.1667, 0.3746], ["Ga", 0.5, 0.5, 0.3746], ["Ga", 0.6667, 0.8333, 0.3746], ["Ga", 0.5, 0.0, 0.3746], ["Ga", 0.6667, 0.3333, 0.3746], ["Ga", 0.8333, 0.6667, 0.3746], ["Ga", 0.8333, 0.1667, 0.3746], ["N", 0.1667, 0.6667, 0.361], ["N", 0.3333, 1.0, 0.361], ["N", 0.1667, 0.1667, 0.361], ["N", 0.3333, 0.5, 0.361], ["N", 0.5, 0.8333, 0.361], ["N", 0.5, 0.3333, 0.361], ["N", 0.6667, 0.6667, 0.361], ["N", 0.8333, 1.0, 0.361], ["N", 0.6667, 0.1667, 0.361], ["N", 0.8333, 0.5, 0.361], ["N", 0.0, 0.8333, 0.361], ["N", 1.0, 0.3333, 0.361], ["H", 0.3333, 1.0, 0.3394], ["H", 0.1667, 0.1667, 0.3394], ["H", 0.3333, 0.5, 0.3394], ["H", 0.5, 0.8333, 0.3394], ["H", 0.6667, 0.6667, 0.3394], ["H", 0.6667, 0.1667, 0.3394], ["H", 0.8333, 0.5, 0.3394], ["H", 0.0, 0.8333, 0.3394], ["H", 1.0, 0.3333, 0.3394], ["Ga", 0.992, 0.4919, 0.0059], ["Ga", 0.1627, 0.8331, 0.9991], ["Ga", 0.9963, 0.9964, 0.9992], ["Ga", 0.1605, 0.3434, 0.0007], ["Ga", 0.3151, 0.6388, 0.9997], ["Ga", 0.3294, 0.1641, 0.0052], ["Ga", 0.4958, 0.4983, 0.9992], ["Ga", 0.66, 0.8314, 0.9993], ["Ga", 0.4936, 0.9874, 0.9974], ["Ga", 0.6609, 0.3182, 0.9974], ["Ga", 0.8233, 0.6656, 0.9982], ["Ga", 0.8255, 0.1548, 0.0013], ["N", 0.1598, 0.6633, 0.0125], ["N", 0.3273, 0.9962, 0.014], ["N", 0.1625, 0.1699, 0.0122], ["N", 0.3337, 0.4916, 0.0168], ["N", 0.4805, 0.8165, 0.0126], ["N", 0.5006, 0.3309, 0.012], ["N", 0.6584, 0.6642, 0.0136], ["N", 0.8336, 0.9942, 0.0145], ["N", 0.6582, 0.1539, 0.0135], ["N", 0.8237, 0.494, 0.0113], ["N", 0.9958, 0.829, 0.0125], ["N", 0.9926, 0.3285, 0.0164], ["Ga", 0.168, 0.668, 0.0551], ["Ga", 0.3334, 0.9985, 0.0553], ["Ga", 0.1647, 0.1674, 0.055], ["Ga", 0.3344, 0.4999, 0.0563], ["Ga", 0.4973, 0.8311, 0.054], ["Ga", 0.5015, 0.3349, 0.0547], ["Ga", 0.665, 0.6671, 0.0546], ["Ga", 0.8334, 0.9989, 0.0552], ["Ga", 0.6653, 0.1645, 0.0546], ["Ga", 0.8304, 0.4995, 0.0547], ["Ga", 0.9993, 0.8328, 0.0543], ["Ga", 0.9994, 0.3317, 0.0567], ["N", 0.0, 0.5, 0.0686], ["N", 0.1667, 0.8333, 0.0686], ["N", 0.0, 0.0, 0.0686], ["N", 0.1667, 0.3333, 0.0686], ["N", 0.3333, 0.6667, 0.0686], ["N", 0.3333, 0.1667, 0.0686], ["N", 0.5, 0.5, 0.0686], ["N", 0.6667, 0.8333, 0.0686], ["N", 0.5, 0.0, 0.0686], ["N", 0.6667, 0.3333, 0.0686], ["N", 0.8333, 0.6667, 0.0686], ["N", 0.8333, 0.1667, 0.0686], ["Ga", 0.0, 0.5, 0.1101], ["Ga", 0.1667, 0.8333, 0.1101], ["Ga", 0.0, 0.0, 0.1101], ["Ga", 0.1667, 0.3333, 0.1101], ["Ga", 0.3333, 0.6667, 0.1101], ["Ga", 0.3333, 0.1667, 0.1101], ["Ga", 0.5, 0.5, 0.1101], ["Ga", 0.6667, 0.8333, 0.1101], ["Ga", 0.5, 0.0, 0.1101], ["Ga", 0.6667, 0.3333, 0.1101], ["Ga", 0.8333, 0.6667, 0.1101], ["Ga", 0.8333, 0.1667, 0.1101], ["N", 0.1667, 0.6667, 0.1237], ["N", 0.3333, 1.0, 0.1237], ["N", 0.1667, 0.1667, 0.1237], ["N", 0.3333, 0.5, 0.1237], ["N", 0.5, 0.8333, 0.1237], ["N", 0.5, 0.3333, 0.1237], ["N", 0.6667, 0.6667, 0.1237], ["N", 0.8333, 1.0, 0.1237], ["N", 0.6667, 0.1667, 0.1237], ["N", 0.8333, 0.5, 0.1237], ["N", 0.0, 0.8333, 0.1237], ["N", 1.0, 0.3333, 0.1237], ["Ga", 0.1667, 0.6667, 0.1652], ["Ga", 0.3333, 1.0, 0.1652], ["Ga", 0.1667, 0.1667, 0.1652], ["Ga", 0.3333, 0.5, 0.1652], ["Ga", 0.5, 0.8333, 0.1652], ["Ga", 0.5, 0.3333, 0.1652], ["Ga", 0.6667, 0.6667, 0.1652], ["Ga", 0.8333, 1.0, 0.1652], ["Ga", 0.6667, 0.1667, 0.1652], ["Ga", 0.8333, 0.5, 0.1652], ["Ga", 0.0, 0.8333, 0.1652], ["Ga", 1.0, 0.3333, 0.1652], ["N", 0.0, 0.5, 0.1787], ["N", 0.1667, 0.8333, 0.1787], ["N", 0.0, 0.0, 0.1787], ["N", 0.1667, 0.3333, 0.1787], ["N", 0.3333, 0.6667, 0.1787], ["N", 0.3333, 0.1667, 0.1787], ["N", 0.5, 0.5, 0.1787], ["N", 0.6667, 0.8333, 0.1787], ["N", 0.5, 0.0, 0.1787], ["N", 0.6667, 0.3333, 0.1787], ["N", 0.8333, 0.6667, 0.1787], ["N", 0.8333, 0.1667, 0.1787], ["Ga", 0.0, 0.5, 0.2202], ["Ga", 0.1667, 0.8333, 0.2202], ["Ga", 0.0, 0.0, 0.2202], ["Ga", 0.1667, 0.3333, 0.2202], ["Ga", 0.3333, 0.6667, 0.2202], ["Ga", 0.3333, 0.1667, 0.2202], ["Ga", 0.5, 0.5, 0.2202], ["Ga", 0.6667, 0.8333, 0.2202], ["Ga", 0.5, 0.0, 0.2202], ["Ga", 0.6667, 0.3333, 0.2202], ["Ga", 0.8333, 0.6667, 0.2202], ["Ga", 0.8333, 0.1667, 0.2202], ["N", 0.1667, 0.6667, 0.2338], ["N", 0.3333, 1.0, 0.2338], ["N", 0.1667, 0.1667, 0.2338], ["N", 0.3333, 0.5, 0.2338], ["N", 0.5, 0.8333, 0.2338], ["N", 0.5, 0.3333, 0.2338], ["N", 0.6667, 0.6667, 0.2338], ["N", 0.8333, 1.0, 0.2338], ["N", 0.6667, 0.1667, 0.2338], ["N", 0.8333, 0.5, 0.2338], ["N", 0.0, 0.8333, 0.2338], ["N", 1.0, 0.3333, 0.2338], ["H", 0.3333, 1.0, 0.2554], ["H", 0.1667, 0.1667, 0.2554], ["H", 0.3333, 0.5, 0.2554], ["H", 0.5, 0.8333, 0.2554], ["H", 0.6667, 0.6667, 0.2554], ["H", 0.6667, 0.1667, 0.2554], ["H", 0.8333, 0.5, 0.2554], ["H", 0.0, 0.8333, 0.2554], ["H", 1.0, 0.3333, 0.2554], ["O", 0.0913, 0.5234, 0.8298], ["Si", 0.168, 0.8956, 0.7963], ["O", 0.949, 0.7596, 0.9191], ["O", 0.2203, 0.5191, 0.6814], ["Si", 0.3055, 0.4805, 0.7034], ["O", 0.7825, 0.6799, 0.9625], ["O", 0.469, 0.4333, 0.8794], ["N", 0.7011, 0.1079, 0.9213], ["Al", 0.4228, 0.9344, 0.8322], ["O", 0.2556, 0.9103, 0.8246], ["O", 0.9842, 0.4427, 0.7684], ["Si", 0.4991, 0.5891, 0.8679], ["O", 0.8968, 0.6144, 0.7308], ["O", 0.2175, 0.262, 0.9464], ["O", 0.8298, 0.9575, 0.7644], ["Si", 0.3046, 0.435, 0.947], ["O", 0.5485, 0.0283, 0.8079], ["Si", 0.2123, 0.022, 0.7214], ["N", 0.0205, 0.522, 0.6326], ["O", 0.6604, 0.8911, 0.7178], ["N", 0.1618, 0.8325, 0.7205], ["O", 0.5966, 0.485, 0.8179], ["O", 0.707, 0.8828, 0.6327], ["N", 0.2714, 0.4859, 0.9139], ["Si", 0.558, 0.7613, 0.6948], ["Al", 0.2715, 0.38, 0.8789], ["O", 0.4547, 0.8252, 0.9241], ["Si", 0.4048, 0.8581, 0.6506], ["N", 0.1035, 0.7147, 0.7806], ["Al", 0.1226, 0.5002, 0.9343], ["O", 0.2649, 0.5326, 0.7849], ["Al", 0.9965, 0.9764, 0.6966], ["O", 0.1788, 0.0381, 0.6859], ["O", 0.0339, 0.0033, 0.9604], ["O", 0.9019, 0.035, 0.8332], ["O", 0.182, 0.8479, 0.9593], ["O", 0.7816, 0.5392, 0.856], ["Si", 0.9576, 0.171, 0.8533], ["O", 0.3796, 0.7541, 0.8208], ["O", 0.6364, 0.7036, 0.6737], ["O", 0.6896, 0.3142, 0.88], ["O", 0.2125, 0.3995, 0.6322], ["O", 0.5595, 0.4049, 0.7326], ["O", 0.3587, 0.3792, 0.6854], ["O", 0.4803, 0.8312, 0.677], ["O", 0.2745, 0.9205, 0.9117], ["O", 0.0549, 0.2305, 0.7746], ["N", 0.7649, 0.5331, 0.7768], ["O", 0.9534, 0.3848, 0.9249], ["Al", 0.3328, 0.3535, 0.6479], ["Al", 0.2569, 0.6234, 0.8441], ["N", 0.5436, 0.2502, 0.7796], ["O", 0.9037, 0.2014, 0.725], ["Al", 0.7153, 0.5623, 0.7421], ["O", 0.3175, 0.1201, 0.8731], ["O", 0.6967, 0.1315, 0.6821], ["Al", 0.012, 0.0473, 0.767], ["N", 0.2032, 0.4804, 0.9689], ["Si", 0.8727, 0.2196, 0.933], ["Si", 0.9587, 0.9209, 0.8267], ["Si", 0.997, 0.714, 0.7043], ["O", 0.9692, 0.5927, 0.6819], ["O", 0.2257, 0.6827, 0.9323], ["Al", 0.6188, 0.1756, 0.6573], ["Si", 0.0776, 0.1202, 0.9357], ["Si", 0.576, 0.1402, 0.9401], ["Al", 0.1145, 0.5483, 0.7933], ["O", 0.4456, 0.6269, 0.712], ["O", 0.8681, 0.1574, 0.6323], ["O", 0.4766, 0.1806, 0.6734], ["O", 0.6433, 0.6775, 0.8527], ["Al", 0.8096, 0.3718, 0.8494], ["Al", 0.9168, 0.2569, 0.7591], ["Si", 0.7253, 0.6175, 0.8337], ["Al", 0.1443, 0.0711, 0.8731], ["O", 0.1229, 0.044, 0.9119], ["O", 0.4887, 0.1619, 0.9149], ["Al", 0.3033, 0.0676, 0.6599], ["O", 0.3492, 0.3178, 0.7712], ["O", 0.9818, 0.9918, 0.6328], ["Si", 0.3956, 0.0523, 0.889], ["Al", 0.6748, 0.1432, 0.8802], ["N", 0.0647, 0.97, 0.798], ["Al", 0.8726, 0.5088, 0.6519], ["O", 0.4552, 0.4897, 0.9608], ["O", 0.742, 0.8231, 0.9218], ["O", 0.0273, 0.9207, 0.8569], ["N", 0.4943, 0.0095, 0.8691], ["N", 0.7267, 0.3214, 0.8163], ["Si", 0.6552, 0.4024, 0.7973], ["Al", 0.1727, 0.5292, 0.6478], ["Si", 0.6414, 0.1775, 0.7935], ["O", 0.7169, 0.3329, 0.6363], ["Si", 0.6956, 0.8299, 0.7511], ["O", 0.8925, 0.2146, 0.9666], ["O", 0.2695, 0.963, 0.7682], ["O", 0.4981, 0.6905, 0.8918], ["Al", 0.9325, 0.5737, 0.7651], ["O", 0.6352, 0.4602, 0.6794], ["N", 0.1181, 0.2229, 0.8668], ["N", 0.0698, 0.0272, 0.7325], ["O", 0.785, 0.6127, 0.6372], ["O", 0.8408, 0.7594, 0.8196], ["O", 0.7503, 0.1711, 0.7724], ["Si", 0.353, 0.6765, 0.9045], ["Al", 0.6486, 0.9048, 0.9312], ["Si", 0.2255, 0.812, 0.7523], ["O", 0.8774, 0.0219, 0.6793], ["O", 0.5261, 0.0069, 0.6339], ["O", 0.284, 0.899, 0.6531], ["O", 0.3412, 0.5199, 0.8528], ["N", 0.8497, 0.2272, 0.8617], ["N", 0.4531, 0.9989, 0.9591], ["Al", 0.4853, 0.312, 0.6989], ["O", 0.6616, 0.9189, 0.9675], ["Al", 0.1053, 0.8899, 0.9292], ["O", 0.333, 0.7053, 0.6327], ["Si", 0.6444, 0.5769, 0.6581], ["Si", 0.4438, 0.2673, 0.7545], ["Al", 0.2288, 0.3706, 0.7662], ["Si", 0.3262, 0.8593, 0.9394], ["Si", 0.8546, 0.0128, 0.6441], ["O", 0.655, 0.278, 0.9597], ["O", 0.9639, 0.1494, 0.9212], ["O", 0.5709, 0.7624, 0.7734], ["Si", 0.7889, 0.7067, 0.9283], ["Al", 0.7829, 0.0806, 0.7038], ["O", 0.9301, 0.8004, 0.6908], ["N", 0.3064, 0.1902, 0.634], ["O", 0.6918, 0.5595, 0.9128], ["O", 0.264, 0.6845, 0.8785], ["Al", 0.6512, 0.4487, 0.885], ["O", 0.7117, 0.7109, 0.7355], ["O", 0.3461, 0.7745, 0.7548], ["N", 0.3733, 0.1628, 0.7258], ["O", 0.2232, 0.4049, 0.7309], ["Al", 0.4059, 0.7162, 0.7832], ["O", 0.5059, 0.5027, 0.6353]]}, "definitions": "The barrier for holes is the channel's valence edge less the insulator's, and that for electrons is the insulator's conduction edge less the channel's. By our own rule, the glass's valence edge passes over one filled level for every 20 anions, which in oxides usually puts it 0.2 to 0.7 eV under the highest, and with nitrogen can put it further. Its conduction edge passes over up to as many empty levels that are spread over fewer than ten atoms.", "run_times": ["r²SCAN and HSE06 on the channel's crystal (4 atoms): 11 s on 16 vCPUs (Intel Xeon).", "melt, quench and vibrations of the glass with PET-MAD, 6 runs (124 atoms): 2,225 to 3,241 s each on 4 vCPUs (AMD EPYC).", "r²SCAN relaxation of the glass in the DFT code, 6 runs (124 atoms): 115 to 308 s each on 16 vCPUs (AMD EPYC, Intel Xeon).", "levels of the glass in the DFT code, once with HSE06 and twice with dielectric-dependent PBE0, 6 runs (124 atoms): 202 to 381 s each on 16 vCPUs (AMD EPYC, Intel Xeon).", "melt and quench of the insulator on the channel with PET-MAD, 10 runs (306 atoms): 886 to 4,164 s each on 16 vCPUs (AMD EPYC, Intel Xeon).", "r²SCAN relaxation of the stack in the DFT code, 10 runs (396 atoms): 277 to 1,438 s each on 16 vCPUs (AMD EPYC, Intel Xeon)."]}